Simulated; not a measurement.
{"material": "4 layers of GaS, stacked as AbbA BaaB AbbA BaaB", "series": ["4 layers of GaS: the stacking changes"], "method": "Plane-wave PAW DFT in VASP, with static nuclei and a dipole correction, for a free-standing stack. It's relaxed in r²SCAN+rVV10 at 480 eV and 12×12 k-points, and again in each of rev-vdW-DF2, optB86b-vdW and LDA, on that method's own lattice. The lattice is the lone layer's. HSE06-D3(BJ) gives single points on the r²SCAN+rVV10 structures, at 350 eV and 6×6 k-points. Levels are generalised Kohn–Sham ones, on the mesh and the lines of symmetry, or for HSE06 on its mesh and at the main method's edges and valleys. Spin–orbit coupling is left out unless it's named, and starts with spin were tried in r²SCAN+rVV10. Each layer's type of structure is assumed, and it may never have been made in that form. The stacking is chosen, and keeps its threefold symmetry. It needn't be the lowest. The FFT grids are set by hand, so that compared runs share them, and VASP warns wherever one is under its accurate size.", "definitions": "A stacking's letters are its planes' sites from the bottom, with capitals for the anions and a space between layers. Two layers are parallel if the sites run the same way from the first plane of each to its second. The binding energy is against the layers alone on the same lattice, per area of one interface, and a spacing is between the facing planes of atoms. The potential's step is the electrostatic potential in the vacuum above less that below, and so is positive where the dipole points up. An electron's vacuum level is that much higher below than above. The polarisation is the dipole per area, which is ε₀ times the step. The moved electrons are those that cross the middle of a gap as the layers are put together.", "known_errors": ["Against measurements, r²SCAN+rVV10's mean absolute error, as a share of their mean, is 16% for the steps of BN's and four dichalcogenides' parallel stacks of 2 to 6 layers (chiefly Wang et al., arXiv:2108.07659, and Cao et al., arXiv:2407.20303; 14 values, mostly too low; 18% in changes between like cases, with 13 of 16 the right way; mark met); 0.3% for hexagonal layers' lattice constants, against their bulk crystals' (11 values, mostly too high; 2.2% in changes between like cases, with 53 of 53 the right way; mark met); 1.6% for the distances between layers' middles, against their bulk crystals' (13 values, mostly too high; 3.4% in changes between like cases, with 67 of 67 the right way; mark met). The marks are our own, and were set beforehand.", "r²SCAN+rVV10's steps are 10% off measured ones in bilayers and 20% in thicker stacks, for BN and dichalcogenides. It puts MoS₂'s above those of WS₂, MoSe₂ and WSe₂, where the one study of all four puts it lowest.", "The LDA has no long-range dispersion. Its binding energies in an early sample of bilayers differ from r²SCAN+rVV10's by 34% (144 cases, mostly below, and 50% at worst).", "Band edges and gaps weren't checked against measurements. These methods' gaps, HSE06's included, are usually under a free layer's quasiparticle gap."], "layers": [{"layer": "GaS", "structure": "of GaSe's type", "r²SCAN+rVV10": {"own_lattice_constant_A": 3.576, "strain_percent": 0.0, "size_of_its_own_step_V": 0.0}}], "each_layer_against_the_one_below": ["antiparallel", "antiparallel", "antiparallel"], "lattice_constant_A": {"r²SCAN+rVV10": 3.576, "rev-vdW-DF2": 3.6, "optB86b-vdW": 3.592, "LDA": 3.532}, "binding_energy_meV_per_A2": {"r²SCAN+rVV10": 15.62, "LDA": 8.46}, "spacings_from_the_bottom_A": {"r²SCAN+rVV10": [3.203, 3.197, 3.203], "rev-vdW-DF2": [3.152, 3.147, 3.152], "optB86b-vdW": [3.151, 3.145, 3.151], "LDA": [3.053, 3.05, 3.053]}, "potential's_step_mV": {"r²SCAN+rVV10": 0.0, "rev-vdW-DF2": 0.0, "optB86b-vdW": 0.0, "LDA": 0.0, "HSE06-D3(BJ)": 0.0}, "methods_agree_on_its_sign": "too small to tell", "polarisation_pC_per_m": {"r²SCAN+rVV10": 0.0, "rev-vdW-DF2": 0.0, "optB86b-vdW": 0.0, "LDA": 0.0, "HSE06-D3(BJ)": 0.0}, "rise_of_the_mean_potential_at_the_atoms_from_each_layer_to_the_next_mV": {"r²SCAN+rVV10": [6.9, 0.0, -6.9], "rev-vdW-DF2": [7.9, 0.0, -7.9], "rev-vdW-DF2 with spin–orbit coupling": [7.9, 0.0, -7.9], "optB86b-vdW": [7.5, 0.0, -7.5], "LDA": [6.2, 0.0, -6.2], "HSE06": [7.5, 0.0, -7.5]}, "electrons_moved_up_across_each_gap_1e12_per_cm2": {"r²SCAN+rVV10": [-0.03, 0.0, 0.03]}, "gap_eV": {"r²SCAN+rVV10": 2.064, "rev-vdW-DF2": 1.765, "rev-vdW-DF2 with spin–orbit coupling": 1.764, "optB86b-vdW": 1.802, "LDA": 1.615, "HSE06": 2.53}, "valence_and_conduction_edges_against_the_vacuum_above_eV": {"r²SCAN+rVV10": [-5.978, -3.914], "rev-vdW-DF2": [-5.935, -4.17], "rev-vdW-DF2 with spin–orbit coupling": [-5.933, -4.169], "optB86b-vdW": [-5.909, -4.108], "LDA": [-5.833, -4.218], "HSE06": [-6.283, -3.753]}, "their_places": {"r²SCAN+rVV10": ["0.07 of the way from Γ to K, with 13%, 37%, 37% and 13% on the layers from the bottom", "M, with 12%, 38%, 38% and 12% on the layers from the bottom"], "rev-vdW-DF2 with spin–orbit coupling": ["0.10 of the way from Γ to K, with 14%, 36%, 36% and 14% on the layers from the bottom", "Γ, with 19%, 31%, 31% and 19% on the layers from the bottom"], "HSE06": ["Γ, with 13%, 37%, 37% and 13% on the layers from the bottom", "M, with 12%, 38%, 38% and 12% on the layers from the bottom"]}, "r²SCAN+rVV10_structure": {"cell_A": [[3.0972, -1.7882, 0.0], [3.0972, 1.7882, 0.0], [0.0, 0.0, 42.0]], "fractional_positions": {"S": "0.0000 0.0000 0.1672; 0.0000 0.0000 0.2765; 0.3333 0.3333 0.3527; 0.3333 0.3333 0.4619; 0.0000 0.0000 0.5381; 0.0000 0.0000 0.6473; 0.3333 0.3333 0.7235; 0.3333 0.3333 0.8328", "Ga": "0.3333 0.3333 0.1928; 0.3333 0.3333 0.2508; 0.0000 0.0000 0.3783; 0.0000 0.0000 0.4363; 0.3333 0.3333 0.5637; 0.3333 0.3333 0.6217; 0.0000 0.0000 0.7492; 0.0000 0.0000 0.8072"}}, "run_times": ["r²SCAN+rVV10 relaxation in VASP, 2 runs (4 atoms): 421 to 464 s each on 8 vCPUs (AMD EPYC).", "r²SCAN+rVV10 relaxation in VASP (16 atoms): 834 s on 32 vCPUs (AMD EPYC).", "r²SCAN+rVV10 relaxation in VASP (4 atoms): 190 s on 16 vCPUs (Intel Xeon).", "r²SCAN+rVV10 single point and bands in VASP (16 atoms): 991 s on 32 vCPUs (AMD EPYC).", "rev-vdW-DF2 relaxation in VASP, 2 runs (4 atoms): 139 to 238 s each on 8 vCPUs (Intel Xeon).", "rev-vdW-DF2 relaxation in VASP (16 atoms): 998 s on 16 vCPUs (AMD EPYC).", "rev-vdW-DF2 single point and bands in VASP (16 atoms): 383 s on 32 vCPUs (AMD EPYC).", "rev-vdW-DF2 single point and bands with spin–orbit coupling in VASP (16 atoms): 2,141 s on 32 vCPUs (AMD EPYC).", "optB86b-vdW relaxation in VASP, 2 runs (4 atoms): 146 to 241 s each on 8 vCPUs (AMD EPYC, Intel Xeon).", "optB86b-vdW relaxation in VASP (16 atoms): 931 s on 16 vCPUs (AMD EPYC).", "optB86b-vdW single point and bands in VASP (16 atoms): 564 s on 32 vCPUs (AMD EPYC).", "LDA relaxation in VASP, 2 runs (4 atoms): 76 to 93 s each on 8 vCPUs (Intel Xeon).", "LDA relaxation in VASP (16 atoms): 833 s on 16 vCPUs (AMD EPYC).", "LDA single point and bands in VASP (16 atoms): 277 s on 32 vCPUs (Intel Xeon).", "r²SCAN+rVV10 single points with spin in VASP (16 atoms): 1,809 s on 32 vCPUs (AMD EPYC).", "r²SCAN+rVV10 single points of the layers, together and alone, in VASP (16 atoms): 1,519 s on 32 vCPUs (AMD EPYC).", "HSE06-D3(BJ) single point in VASP (16 atoms): 2,094 s on 32 vCPUs (AMD EPYC)."]}